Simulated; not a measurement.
{"formula": "CH5N3", "space_group": "P2_12_12_1", "property": "band gap", "method": {"name": "HSE06, without phonons or spin–orbit coupling, but for the values that name the coupling", "program": "dft", "known_error": "In our tests on crystals of molecules or rare-gas atoms, HSE06's gap was 2 to 4.6 eV narrower than our G₀W₀'s and 3.8 narrower than one measured band gap, though 0.3 above one edge of absorption."}, "notes": ["HSE06's band edges were sought on its k-mesh, at points where the ground state's bands lie at or near their edges, and where its own levels pointed to a narrower gap. So a place that symmetry doesn't fix is usually taken from those bands, and is only rough.", "Coordinates of k are in the reciprocal axes of the conventional cell."], "values": {"band_gap_eV": 5.93, "gap_type": "indirect", "valence_top_at": "near k = (0, 0, 0.25)", "conduction_bottom_at": "Γ", "least_direct_gap_eV": 5.99, "least_direct_gap_at": "Γ", "band_gap_with_spin_orbit_eV": 5.93}, "structure": {"cell": {"a": 6.363, "b": 6.463, "c": 7.135}, "sites": [["C", "4a", 0.2364, 0.0197, 0.2108], ["H", "4a", 0.1023, 0.1536, 0.8728], ["H", "4a", 0.1096, 0.5802, 0.9151], ["H", "4a", 0.1406, 0.5158, 0.4246], ["H", "4a", 0.181, 0.4106, 0.0834], ["H", "4a", 0.2203, 0.3437, 0.5889], ["N", "4a", 0.1078, 0.1462, 0.172], ["N", "4a", 0.1237, 0.1194, 0.7344], ["N", "4a", 0.2323, 0.5347, 0.0031]], "relaxed_in": "r²SCAN+rVV10", "starting_structure": "a calculated one from the Materials Project"}, "ground_state": {"method": "r²SCAN+rVV10", "program": "dft", "energy_above_hull_meV_per_atom": 85, "band_gap_eV": 4.87, "magnetic_order": "none"}, "notes_on_the_results": {"notes": ["At their nearest, the two edges' k-points lie 0.22 Å⁻¹ apart.", "Spin–orbit coupling doesn't change the gap in r²SCAN on this structure, and so is taken not to change HSE06's."]}, "run_times": {"this_property": ["HSE06 single point with band energies (36 atoms, 3×3×3 k-mesh, bands at 9 k-points): 23 s on 16 vCPUs (AMD EPYC).", "r²SCAN single point (36 atoms, 36 k-points): 11 s on 4 vCPUs (Intel Xeon).", "r²SCAN single point (36 atoms, 128 k-points): 9 s on 16 vCPUs (AMD EPYC).", "r²SCAN single point with band energies, 2 runs (36 atoms, 36 k-points): 8 s (bands at 72 k-points) and 9 s (bands at 21 k-points) on 16 vCPUs (AMD EPYC).", "r²SCAN single point with band energies, 3 runs (36 atoms, 36 k-points): from 10 s (bands at 7 k-points) to 14 s (bands at 10 k-points) on 4 vCPUs (AMD EPYC), summing to 36 s.", "r²SCAN+SOC single point with band energies (36 atoms, 36 k-points, with a search for the band edges over many further k-points): 61 s on 16 vCPUs (Intel Xeon).", "Together these used 32 vCPU-minutes.", "Of these, the runs added for a study of the band edges with spin–orbit coupling (methods run: r²SCAN, r²SCAN+SOC) used 26 vCPU-minutes.", "A calculation may also rest on runs that weren't added for it."]}}